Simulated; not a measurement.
{"material": "amorphous Al₀.₆Ta₀.₄O₁.₉ on Si", "family": "amorphous insulators on silicon, germanium and other cubic channels", "design": {"channel": "Si", "host": "Al", "guest": "Ta", "share": 0.4, "nitrogen": 0}, "what": "one periodic stack of amorphous Al₀.₆Ta₀.₄O₁.₉ and Si(001), with two interfaces", "formula": "Al24Ta16O92Si88", "method": "A stack is periodic, with two abrupt interfaces on Si(001), and has no native oxide, interlayer, hydrogen or fixed charge. The insulator has just enough extra anions to take the electrons of the faces' cut bonds. The insulator was melted and quenched between the faces by the learned potential PET-MAD, with every mass set to 25 u, under restraints that keep the channel whole, its back bonds free of anions, the anions apart and the film unpolarised. Then r²SCAN relaxed it for up to about eight steps at one k-point, with the channel's inner planes held, and lined up the two sides by the potentials at their atoms. The insulator's edges are medians over 6 cells of the glass alone, which PET-MAD quenched and r²SCAN relaxed. They are from PBE0 with 1/ε∞ of exact exchange, in one snapshot of PET-MAD's zero-point and 300 K vibrations. The channel's edges are HSE06's at r²SCAN's lattice, with the valence edge raised as spin–orbit coupling raises r²SCAN's. The code is our DFT code, but for the channel's lattice and spin–orbit shift and the glass's ε∞, which are VASP's.", "check_against_measurements": {"summary": "This method failed its check, against internal photoemission from one group on 12 channels and photoemission from seven groups on silicon. Between channels, a change in the insulator's conduction edge over the channel's valence edge was 0.68 eV off (root mean square), where 0.5 was allowed and predicting no change gives 0.70. A change of insulator was 0.69 eV off for electrons, against 0.64, and 0.87 for holes, against 0.92. Without silica, both were about twice as far off as predicting no change. Against internal photoemission, the conduction edges of insulators other than silica lay 0.5 eV too low on silicon, on average, and 0.5 eV too high on germanium. Barriers for holes were 0.7 eV too high on average, and Al₂O₃'s and HfO₂'s on silicon 0.9 to 2.3 eV too high. Nine of the alloy channels weren't compared, SiGe among them. The channel's gap, which the barrier for electrons subtracts, is unchecked, as are the density, the permittivity and the bonds.", "properties": {}}, "caveats": ["The potential feels no long-range field, and it sets where the ions near the interface end up, and so the interface's dipole. Melting eight pairs again in r²SCAN moved their mean barriers by up to 0.7 eV, and the standard errors leave that out.", "A stack has a gap if r²SCAN gives it over 0.3 eV at its one k-point. The others are averaged in, and the mean is unsound if they are the majority.", "By our own rule, a cell is partly crystallised if its cations' strongest Bragg peak is over half a perfect crystal's. Glassy ones have 0.15 to 0.4 of it, and some lie between.", "The hybrid's gaps of these glasses can miss those of real films by about 2 eV either way. Silica's is 9.9 eV against a measured 8.9 (Afanas'ev and Stesmans, 2000)."], "why_null": "On silicon, melts by this potential put the conduction edges of Al₂O₃, AlN and ZrO₂ 0.9 to 1.7 eV below those from internal photoemission, so such melts' barriers are left null where the cations are mostly Al or mostly Zr.", "against_photoemission": "This very pair wasn't compared. In the check's Al₂O₃ on Si, the insulator's conduction edge over the channel's valence edge is 1.37 eV below the median of 4 series of measurements (whose values span 0.6 eV), and the barrier for holes is 1.87 eV above the median of 6 series of measurements (whose values span 1.0 eV). This design may miss by another amount.", "this_stack": {"electron_barrier_ev": null, "hole_barrier_ev": null, "r2scan_gap_at_one_k_point_ev": 0.233}, "mean_of_all_stacks": {"electron_barrier_ev": null, "hole_barrier_ev": null, "percent_with_a_gap": 70.0}, "partly_crystallised": false, "strongest_bragg_peak_of_the_cations": 0.239, "mean_atom_of_the_channel_faces": {"bonds_to_insulator_anions": 2.0, "bonds_to_insulator_cations": 0.0, "bonds_along_the_face": 0.0, "share_with_under_four_bonds": 0.0}, "largest_force_left_ev_angstrom": 0.383, "quench_ps": 13.8, "structure_from_learned_potential": {"lattice_angstrom": [[10.88, 0.0, 0.0], [0.0, 10.88, 0.0], [0.0, 0.0, 31.286]], "sites_fractional": [["Si", 0.0046, 0.9975, 0.422], ["Si", 0.203, 0.1998, 0.4379], ["Si", 0.9712, 0.4719, 0.4371], ["Si", 0.2707, 0.7698, 0.4322], ["Si", 0.4762, 0.9762, 0.4407], ["Si", 0.7687, 0.261, 0.4361], ["Si", 0.519, 0.5025, 0.4421], ["Si", 0.806, 0.7924, 0.4386], ["Si", 0.1209, 0.3668, 0.3952], ["Si", 0.3723, 0.122, 0.3959], ["Si", 0.1359, 0.8703, 0.3849], ["Si", 0.3858, 0.621, 0.395], ["Si", 0.6316, 0.3785, 0.3935], ["Si", 0.8713, 0.1292, 0.3875], ["Si", 0.6337, 0.8774, 0.3978], ["Si", 0.8798, 0.6279, 0.3937], ["Si", 0.0013, 0.2526, 0.3468], ["Si", 0.2568, 0.0048, 0.3463], ["Si", 0.0013, 0.7459, 0.3468], ["Si", 0.2517, 0.4977, 0.3515], ["Si", 0.4993, 0.2518, 0.3512], ["Si", 0.7448, 0.9993, 0.3481], ["Si", 0.5064, 0.7511, 0.3508], ["Si", 0.752, 0.5045, 0.3488], ["Si", 0.125, 0.125, 0.3043], ["Si", 0.375, 0.375, 0.3043], ["Si", 0.125, 0.625, 0.3043], ["Si", 0.375, 0.875, 0.3043], ["Si", 0.625, 0.125, 0.3043], ["Si", 0.875, 0.375, 0.3043], ["Si", 0.625, 0.625, 0.3043], ["Si", 0.875, 0.875, 0.3043], ["Si", 0.0, 0.0, 0.2608], ["Si", 0.25, 0.25, 0.2608], ["Si", 0.0, 0.5, 0.2608], ["Si", 0.25, 0.75, 0.2608], ["Si", 0.5, 0.0, 0.2608], ["Si", 0.75, 0.25, 0.2608], ["Si", 0.5, 0.5, 0.2608], ["Si", 0.75, 0.75, 0.2608], ["Si", 0.125, 0.375, 0.2173], ["Si", 0.375, 0.125, 0.2173], ["Si", 0.125, 0.875, 0.2173], ["Si", 0.375, 0.625, 0.2173], ["Si", 0.625, 0.375, 0.2173], ["Si", 0.875, 0.125, 0.2173], ["Si", 0.625, 0.875, 0.2173], ["Si", 0.875, 0.625, 0.2173], ["Si", 0.0, 0.25, 0.1739], ["Si", 0.25, 0.0, 0.1739], ["Si", 0.0, 0.75, 0.1739], ["Si", 0.25, 0.5, 0.1739], ["Si", 0.5, 0.25, 0.1739], ["Si", 0.75, 0.0, 0.1739], ["Si", 0.5, 0.75, 0.1739], ["Si", 0.75, 0.5, 0.1739], ["Si", 0.125, 0.125, 0.1304], ["Si", 0.375, 0.375, 0.1304], ["Si", 0.125, 0.625, 0.1304], ["Si", 0.375, 0.875, 0.1304], ["Si", 0.625, 0.125, 0.1304], ["Si", 0.875, 0.375, 0.1304], ["Si", 0.625, 0.625, 0.1304], ["Si", 0.875, 0.875, 0.1304], ["Si", 0.0023, 0.0006, 0.0845], ["Si", 0.2491, 0.2511, 0.0859], ["Si", 0.0019, 0.4971, 0.0876], ["Si", 0.2463, 0.754, 0.0856], ["Si", 0.5018, 0.9991, 0.0891], ["Si", 0.7489, 0.2574, 0.0869], ["Si", 0.5003, 0.5001, 0.0851], ["Si", 0.7534, 0.7482, 0.0865], ["Si", 0.1259, 0.3782, 0.0417], ["Si", 0.3808, 0.1245, 0.046], ["Si", 0.1296, 0.8815, 0.0376], ["Si", 0.3721, 0.626, 0.043], ["Si", 0.6324, 0.3841, 0.0399], ["Si", 0.8812, 0.1398, 0.0444], ["Si", 0.6304, 0.8805, 0.0458], ["Si", 0.8809, 0.6213, 0.044], ["Si", 0.9855, 0.2771, 0.9956], ["Si", 0.2913, 0.987, 0.9971], ["Si", 0.0188, 0.7261, 0.9995], ["Si", 0.227, 0.5232, 0.9978], ["Si", 0.5228, 0.2297, 0.0039], ["Si", 0.7325, 0.0357, 0.0058], ["Si", 0.4874, 0.771, 0.0048], ["Si", 0.7818, 0.4887, 0.9942], ["O", 0.3362, 0.0943, 0.8075], ["Ta", 0.9545, 0.9967, 0.6178], ["Al", 0.4517, 0.2266, 0.5849], ["O", 0.1945, 0.7201, 0.4719], ["Al", 0.1431, 0.6021, 0.5034], ["Al", 0.566, 0.53, 0.857], ["O", 0.9744, 0.3784, 0.6351], ["O", 0.0991, 0.0924, 0.448], ["O", 0.5029, 0.8647, 0.6145], ["Al", 0.8512, 0.4384, 0.8475], ["Ta", 0.3607, 0.3473, 0.9156], ["O", 0.5371, 0.6154, 0.7267], ["O", 0.5041, 0.5528, 0.8066], ["O", 0.5086, 0.0236, 0.4903], ["O", 0.4039, 0.821, 0.6924], ["O", 0.2178, 0.2253, 0.6456], ["O", 0.9075, 0.0834, 0.8916], ["O", 0.9179, 0.8138, 0.7577], ["O", 0.7448, 0.5561, 0.9496], ["Ta", 0.9081, 0.9115, 0.9237], ["Al", 0.8791, 0.1968, 0.6999], ["O", 0.3154, 0.5819, 0.7403], ["Ta", 0.4794, 0.918, 0.5598], ["Al", 0.6616, 0.6772, 0.5146], ["O", 0.3851, 0.8713, 0.9902], ["O", 0.5123, 0.2626, 0.5334], ["O", 0.8701, 0.3656, 0.45], ["O", 0.6057, 0.6718, 0.8777], ["O", 0.9112, 0.9004, 0.4465], ["O", 0.6096, 0.3715, 0.756], ["Ta", 0.0036, 0.9402, 0.7368], ["O", 0.1505, 0.4046, 0.6999], ["O", 0.6872, 0.4258, 0.8461], ["O", 0.3162, 0.8499, 0.5546], ["Al", 0.2749, 0.9215, 0.6856], ["O", 0.9389, 0.6425, 0.6423], ["Ta", 0.9154, 0.7502, 0.8203], ["O", 0.0867, 0.0022, 0.7822], ["O", 0.3317, 0.3302, 0.5753], ["O", 0.3666, 0.7895, 0.7851], ["Al", 0.5595, 0.8404, 0.6678], ["O", 0.0774, 0.1266, 0.5923], ["O", 0.7761, 0.7456, 0.4857], ["O", 0.1063, 0.4545, 0.7876], ["Al", 0.6508, 0.8249, 0.8609], ["O", 0.1456, 0.8507, 0.7121], ["O", 0.1614, 0.0919, 0.8706], ["Al", 0.5702, 0.2785, 0.6847], ["O", 0.2614, 0.4975, 0.513], ["O", 0.5868, 0.5765, 0.4803], ["O", 0.5449, 0.946, 0.8542], ["O", 0.0525, 0.228, 0.8247], ["O", 0.8536, 0.3441, 0.7993], ["O", 0.9389, 0.3294, 0.7236], ["O", 0.2912, 0.0722, 0.7055], ["Ta", 0.021, 0.2069, 0.8898], ["Ta", 0.4589, 0.4607, 0.7603], ["O", 0.8804, 0.3792, 0.9826], ["O", 0.6118, 0.0579, 0.5642], ["Al", 0.6908, 0.3203, 0.8013], ["O", 0.4507, 0.2814, 0.9624], ["O", 0.8556, 0.0623, 0.7338], ["O", 0.0472, 0.2275, 0.9507], ["Al", 0.6465, 0.5586, 0.6902], ["O", 0.4066, 0.3218, 0.7105], ["Al", 0.4125, 0.7183, 0.7375], ["O", 0.992, 0.1323, 0.6668], ["O", 0.9305, 0.7666, 0.9596], ["O", 0.124, 0.6263, 0.9832], ["Al", 0.0608, 0.245, 0.631], ["O", 0.2451, 0.2376, 0.4872], ["O", 0.1777, 0.7195, 0.6388], ["O", 0.7518, 0.8053, 0.8182], ["O", 0.2212, 0.3451, 0.876], ["Al", 0.0118, 0.3159, 0.7793], ["O", 0.0204, 0.5277, 0.4811], ["Al", 0.0569, 0.7419, 0.6747], ["O", 0.8055, 0.5269, 0.6986], ["Al", 0.1683, 0.5214, 0.7395], ["Al", 0.2057, 0.9769, 0.9073], ["O", 0.6247, 0.1278, 0.9879], ["Al", 0.6696, 0.1027, 0.6173], ["Ta", 0.2548, 0.2405, 0.7078], ["O", 0.8148, 0.9935, 0.9656], ["O", 0.7126, 0.1909, 0.4776], ["Ta", 0.3453, 0.3533, 0.5146], ["O", 0.2659, 0.5866, 0.8442], ["O", 0.5931, 0.4281, 0.668], ["O", 0.547, 0.2085, 0.6301], ["O", 0.0723, 0.9392, 0.9344], ["O", 0.617, 0.8747, 0.7237], ["O", 0.7406, 0.8268, 0.9087], ["O", 0.4339, 0.1975, 0.8837], ["Al", 0.674, 0.6885, 0.9309], ["O", 0.7355, 0.6321, 0.5654], ["O", 0.9624, 0.8898, 0.6699], ["Ta", 0.4818, 0.1012, 0.8391], ["O", 0.2216, 0.9513, 0.6332], ["O", 0.2762, 0.4538, 0.9548], ["O", 0.6582, 0.9816, 0.6568], ["O", 0.933, 0.3546, 0.8841], ["O", 0.3718, 0.8713, 0.4492], ["O", 0.5621, 0.7952, 0.5325], ["Ta", 0.6759, 0.0314, 0.7159], ["Ta", 0.1771, 0.7947, 0.5849], ["O", 0.3715, 0.084, 0.5796], ["O", 0.6612, 0.7024, 0.6564], ["O", 0.5523, 0.7155, 0.9636], ["O", 0.7315, 0.1991, 0.6798], ["O", 0.4639, 0.4559, 0.8909], ["O", 0.5503, 0.1366, 0.722], ["O", 0.6166, 0.1811, 0.8132], ["O", 0.2623, 0.8579, 0.8738], ["O", 0.8275, 0.1009, 0.6037], ["O", 0.8259, 0.8609, 0.6017], ["O", 0.117, 0.6671, 0.5538], ["O", 0.4403, 0.3923, 0.4649], ["Al", 0.235, 0.0936, 0.6081], ["O", 0.0431, 0.9011, 0.5768], ["Ta", 0.9613, 0.4753, 0.6849], ["Ta", 0.7938, 0.7031, 0.6144], ["Al", 0.6014, 0.1419, 0.5124], ["O", 0.0981, 0.7422, 0.8042], ["O", 0.0542, 0.6132, 0.7124], ["O", 0.2831, 0.0452, 0.9496], ["Ta", 0.253, 0.7495, 0.8283], ["Al", 0.2268, 0.4353, 0.829], ["O", 0.9562, 0.8398, 0.8669], ["Al", 0.1725, 0.1183, 0.8119], ["O", 0.3399, 0.3779, 0.7927], ["O", 0.1488, 0.221, 0.7556], ["O", 0.8943, 0.5893, 0.8371]]}, "structure_after_r2scan": {"lattice_angstrom": [[10.88, 0.0, 0.0], [0.0, 10.88, 0.0], [0.0, 0.0, 31.286]], "sites_fractional": [["Si", 0.9997, 0.9962, 0.4223], ["Si", 0.194, 0.2001, 0.4359], ["Si", 0.9674, 0.468, 0.4372], ["Si", 0.2606, 0.7704, 0.4315], ["Si", 0.4671, 0.9731, 0.4384], ["Si", 0.764, 0.2607, 0.435], ["Si", 0.5138, 0.5016, 0.4391], ["Si", 0.7986, 0.7944, 0.4386], ["Si", 0.1149, 0.3658, 0.3941], ["Si", 0.3668, 0.1235, 0.3958], ["Si", 0.1306, 0.8719, 0.3842], ["Si", 0.378, 0.6212, 0.3952], ["Si", 0.6306, 0.3795, 0.3923], ["Si", 0.8679, 0.128, 0.3877], ["Si", 0.6293, 0.878, 0.3973], ["Si", 0.8772, 0.6283, 0.3953], ["Si", 0.9977, 0.2497, 0.3462], ["Si", 0.2546, 0.0038, 0.3459], ["Si", 0.9986, 0.7439, 0.3468], ["Si", 0.2489, 0.4959, 0.3508], ["Si", 0.498, 0.2511, 0.3507], ["Si", 0.7433, 0.9984, 0.3477], ["Si", 0.5029, 0.7492, 0.3507], ["Si", 0.753, 0.5051, 0.3485], ["Si", 0.125, 0.125, 0.3043], ["Si", 0.375, 0.375, 0.3043], ["Si", 0.125, 0.625, 0.3043], ["Si", 0.375, 0.875, 0.3043], ["Si", 0.625, 0.125, 0.3043], ["Si", 0.875, 0.375, 0.3043], ["Si", 0.625, 0.625, 0.3043], ["Si", 0.875, 0.875, 0.3043], ["Si", 0.0, 0.0, 0.2608], ["Si", 0.25, 0.25, 0.2608], ["Si", 0.0, 0.5, 0.2608], ["Si", 0.25, 0.75, 0.2608], ["Si", 0.5, 0.0, 0.2608], ["Si", 0.75, 0.25, 0.2608], ["Si", 0.5, 0.5, 0.2608], ["Si", 0.75, 0.75, 0.2608], ["Si", 0.125, 0.375, 0.2173], ["Si", 0.375, 0.125, 0.2173], ["Si", 0.125, 0.875, 0.2173], ["Si", 0.375, 0.625, 0.2173], ["Si", 0.625, 0.375, 0.2173], ["Si", 0.875, 0.125, 0.2173], ["Si", 0.625, 0.875, 0.2173], ["Si", 0.875, 0.625, 0.2173], ["Si", 0.0, 0.25, 0.1739], ["Si", 0.25, 0.0, 0.1739], ["Si", 0.0, 0.75, 0.1739], ["Si", 0.25, 0.5, 0.1739], ["Si", 0.5, 0.25, 0.1739], ["Si", 0.75, 0.0, 0.1739], ["Si", 0.5, 0.75, 0.1739], ["Si", 0.75, 0.5, 0.1739], ["Si", 0.125, 0.125, 0.1304], ["Si", 0.375, 0.375, 0.1304], ["Si", 0.125, 0.625, 0.1304], ["Si", 0.375, 0.875, 0.1304], ["Si", 0.625, 0.125, 0.1304], ["Si", 0.875, 0.375, 0.1304], ["Si", 0.625, 0.625, 0.1304], ["Si", 0.875, 0.875, 0.1304], ["Si", 0.0023, 0.9992, 0.0846], ["Si", 0.2496, 0.2498, 0.0858], ["Si", 0.0016, 0.4965, 0.0875], ["Si", 0.2465, 0.7522, 0.0855], ["Si", 0.5023, 0.9976, 0.0882], ["Si", 0.749, 0.2558, 0.0866], ["Si", 0.4999, 0.4989, 0.0853], ["Si", 0.7529, 0.748, 0.0865], ["Si", 0.1257, 0.3762, 0.0412], ["Si", 0.3767, 0.1205, 0.0448], ["Si", 0.1261, 0.8775, 0.0374], ["Si", 0.371, 0.6226, 0.0427], ["Si", 0.6284, 0.3803, 0.0396], ["Si", 0.8783, 0.1339, 0.0438], ["Si", 0.6293, 0.8759, 0.0441], ["Si", 0.8768, 0.6181, 0.0438], ["Si", 0.9803, 0.2758, 0.9977], ["Si", 0.2872, 0.9786, 0.9971], ["Si", 0.0153, 0.7213, 0.9998], ["Si", 0.2249, 0.5228, 0.9975], ["Si", 0.5197, 0.2251, 0.0036], ["Si", 0.7295, 0.032, 0.0044], ["Si", 0.4852, 0.765, 0.0039], ["Si", 0.7773, 0.4835, 0.9951], ["O", 0.3365, 0.0762, 0.806], ["Ta", 0.9253, 0.9879, 0.6115], ["Al", 0.4282, 0.2246, 0.5784], ["O", 0.176, 0.7292, 0.4709], ["Al", 0.1405, 0.6032, 0.5011], ["Al", 0.5588, 0.5156, 0.8516], ["O", 0.9623, 0.3896, 0.6181], ["O", 0.0943, 0.0909, 0.4487], ["O", 0.4586, 0.8838, 0.6107], ["Al", 0.8473, 0.4282, 0.8402], ["Ta", 0.3575, 0.3439, 0.9156], ["O", 0.5138, 0.6153, 0.7246], ["O", 0.4847, 0.5338, 0.8027], ["O", 0.4962, 0.0203, 0.4892], ["O", 0.3758, 0.8203, 0.6892], ["O", 0.1833, 0.2249, 0.6324], ["O", 0.9148, 0.085, 0.8894], ["O", 0.9042, 0.8409, 0.7574], ["O", 0.7379, 0.5469, 0.9498], ["Ta", 0.8978, 0.899, 0.9227], ["Al", 0.8535, 0.2053, 0.6898], ["O", 0.2892, 0.5704, 0.7329], ["Ta", 0.4526, 0.9222, 0.5534], ["Al", 0.6452, 0.6786, 0.513], ["O", 0.3827, 0.8653, 0.9894], ["O", 0.4998, 0.2648, 0.5294], ["O", 0.8647, 0.3637, 0.4511], ["O", 0.5985, 0.6549, 0.8748], ["O", 0.9058, 0.9006, 0.4475], ["O", 0.5831, 0.3513, 0.7571], ["Ta", 0.9948, 0.9615, 0.7345], ["O", 0.1117, 0.4101, 0.6882], ["O", 0.6839, 0.4128, 0.8402], ["O", 0.286, 0.8566, 0.5491], ["Al", 0.2414, 0.9087, 0.6749], ["O", 0.9402, 0.6561, 0.6331], ["Ta", 0.8993, 0.7471, 0.8155], ["O", 0.0823, 0.0077, 0.7819], ["O", 0.3183, 0.338, 0.5699], ["O", 0.3442, 0.7661, 0.7833], ["Al", 0.5256, 0.845, 0.6613], ["O", 0.0457, 0.1196, 0.5788], ["O", 0.7591, 0.7529, 0.4858], ["O", 0.0861, 0.4406, 0.7773], ["Al", 0.6397, 0.8095, 0.8596], ["O", 0.1221, 0.8531, 0.7106], ["O", 0.1577, 0.0783, 0.8714], ["Al", 0.5212, 0.2642, 0.6801], ["O", 0.2727, 0.5147, 0.5071], ["O", 0.5749, 0.5727, 0.4797], ["O", 0.5351, 0.9322, 0.8555], ["O", 0.0983, 0.2393, 0.8163], ["O", 0.8487, 0.3192, 0.7932], ["O", 0.8756, 0.3594, 0.703], ["O", 0.2459, 0.066, 0.6959], ["Ta", 0.0292, 0.2065, 0.8914], ["Ta", 0.4383, 0.4484, 0.7545], ["O", 0.8771, 0.3757, 0.9819], ["O", 0.5839, 0.0617, 0.5621], ["Al", 0.6813, 0.3009, 0.7975], ["O", 0.4478, 0.2745, 0.9608], ["O", 0.8359, 0.0741, 0.7264], ["O", 0.0417, 0.2274, 0.9508], ["Al", 0.6036, 0.5649, 0.681], ["O", 0.3572, 0.3008, 0.704], ["Al", 0.3826, 0.7105, 0.7323], ["O", 0.9575, 0.1448, 0.6528], ["O", 0.9224, 0.7617, 0.9599], ["O", 0.121, 0.6243, 0.9816], ["Al", 0.0257, 0.2442, 0.614], ["O", 0.2301, 0.2488, 0.485], ["O", 0.1706, 0.7411, 0.64], ["O", 0.7336, 0.7949, 0.8148], ["O", 0.2134, 0.328, 0.8784], ["Al", 0.0043, 0.2985, 0.7743], ["O", 0.0215, 0.518, 0.4816], ["Al", 0.0344, 0.7495, 0.6715], ["O", 0.7643, 0.5499, 0.6654], ["Al", 0.1374, 0.5185, 0.7308], ["Al", 0.199, 0.956, 0.9067], ["O", 0.6225, 0.1254, 0.9867], ["Al", 0.6452, 0.1053, 0.6145], ["Ta", 0.2036, 0.2309, 0.6937], ["O", 0.8056, 0.9913, 0.9616], ["O", 0.7033, 0.1894, 0.4759], ["Ta", 0.3387, 0.3615, 0.5091], ["O", 0.2316, 0.5564, 0.8387], ["O", 0.5407, 0.4221, 0.6767], ["O", 0.5123, 0.2053, 0.626], ["O", 0.0624, 0.9249, 0.9317], ["O", 0.597, 0.8753, 0.7177], ["O", 0.7322, 0.8113, 0.9067], ["O", 0.4335, 0.1905, 0.8807], ["Al", 0.6632, 0.6737, 0.9293], ["O", 0.7168, 0.6286, 0.5641], ["O", 0.9464, 0.9031, 0.6678], ["Ta", 0.4811, 0.0878, 0.8383], ["O", 0.1866, 0.9599, 0.6243], ["O", 0.2777, 0.4551, 0.9536], ["O", 0.6286, 0.9791, 0.6515], ["O", 0.942, 0.3477, 0.8742], ["O", 0.3651, 0.8676, 0.4496], ["O", 0.5406, 0.7914, 0.5332], ["Ta", 0.6566, 0.0302, 0.7097], ["Ta", 0.1556, 0.7931, 0.5816], ["O", 0.3425, 0.0882, 0.5692], ["O", 0.606, 0.704, 0.6482], ["O", 0.5422, 0.7084, 0.961], ["O", 0.7035, 0.1878, 0.6692], ["O", 0.461, 0.4457, 0.8878], ["O", 0.5256, 0.1312, 0.7169], ["O", 0.6179, 0.1576, 0.8101], ["O", 0.2424, 0.8345, 0.8711], ["O", 0.7985, 0.088, 0.5949], ["O", 0.7973, 0.8496, 0.6077], ["O", 0.1149, 0.6526, 0.5543], ["O", 0.4367, 0.3846, 0.4592], ["Al", 0.2019, 0.0923, 0.594], ["O", 0.0088, 0.8826, 0.5724], ["Ta", 0.9415, 0.4838, 0.6674], ["Ta", 0.7657, 0.6867, 0.6157], ["Al", 0.5886, 0.1426, 0.5094], ["O", 0.081, 0.7331, 0.7992], ["O", 0.022, 0.6147, 0.7062], ["O", 0.2736, 0.0301, 0.9484], ["Ta", 0.2315, 0.7223, 0.8259], ["Al", 0.1993, 0.3972, 0.8245], ["O", 0.94, 0.8299, 0.8635], ["Al", 0.1794, 0.0958, 0.8162], ["O", 0.3198, 0.3645, 0.7868], ["O", 0.0585, 0.2044, 0.7308], ["O", 0.8816, 0.5805, 0.8283]]}, "definitions": "The barrier for holes is the channel's valence edge less the insulator's, and that for electrons is the insulator's conduction edge less the channel's. By our own rule, the glass's valence edge passes over one filled level for every 20 anions, which in oxides usually puts it 0.2 to 0.7 eV under the highest, and with nitrogen can put it further. Its conduction edge passes over up to as many empty levels that are spread over fewer than ten atoms.", "run_times": ["r²SCAN and HSE06 on the channel's crystal in our DFT code (8 atoms): 26 s on 16 vCPUs (Intel Xeon).", "melt, quench and vibrations of the glass with PET-MAD, 6 runs (110 atoms): 2,132 to 2,252 s each on 4 vCPUs (AMD EPYC).", "r²SCAN relaxation of the glass in our DFT code, 6 runs (110 atoms): 205 to 323 s each on 16 vCPUs (AMD EPYC, Intel Xeon).", "levels of the glass in our DFT code, once with HSE06 and twice with dielectric-dependent PBE0, 6 runs (110 atoms): 183 to 778 s each on 16 vCPUs (AMD EPYC, Intel Xeon).", "melt and quench of the insulator on the channel with PET-MAD, 10 runs (220 atoms): 683 to 1,716 s each on 16 vCPUs (AMD EPYC, Intel Xeon).", "r²SCAN relaxation of the stack in our DFT code, 10 runs (220 atoms): 88 to 521 s each on 16 vCPUs (AMD EPYC, Intel Xeon)."]}